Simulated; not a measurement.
{"film": "amorphous MgAl₂O₄", "gas": "H₂O", "bond": "Mg–O", "reaction": "Mg–O + H₂O → Mg–OH + H–O", "method": "Plane-wave PAW DFT in VASP 6.6.1, at Γ, in fixed periodic cells with one molecule and no spin. The learned potential PET-MAD, with D3(BJ), proposed paths from each bond's roomiest sides, chose the bonds that DFT repeats, and chose the optimiser's steps. r²SCAN+rVV10 converged every minimum and saddle on its own forces at 400 eV, and relaxed down both sides of each saddle. Vibrations, and the energies that an outcome or a doubt quotes, are also at those settings. The other energies are single points at those structures, at 600 eV and with harder PAW datasets for most non-metals, in r²SCAN+rVV10, r²SCAN, rev-vdW-DF2 and PBE0-D3(BJ), of which the last three may prefer other structures. The top and the products were also tried as a triplet and with opposed spins, in r²SCAN+rVV10.", "cells": "The film is modelled by 6 periodic cells, with no surface, which were chosen from 8 for a low energy and a wide gap. First the learned potential PET-MAD-S 1.6 quenched them from the melt at a median of about 60 K/ps, with springs to keep hot anions from pairing. r²SCAN, in an earlier build of our DFT code, then aged each by keeping whichever of over 100 local disturbances lowered it, and r²SCAN+rVV10 relaxed it to zero stress. This record uses 3 of them, with their atoms relaxed again in VASP.", "atoms_in_a_cell": {"Al": 30, "Mg": 15, "O": 60}, "check_against_measurements": "These reactions missed our check against the literature, which is thin, and covers only H₂O and H₂ at Si–O, Ge–O, Si–Si and Si–N. With zero-point energies, r²SCAN+rVV10's lowest energies of reaction were 0.5 to 1.6 eV under four measured enthalpies, in silica, a sodium silicate and amorphous silicon, with one sign right. That mean error of 1.1 eV, or 530% of their size, misses both our first mark of 35% and the looser 0.3 eV that replaced it. Looking afterwards, we found each measured value between our lowest and typical ones, so these quickly made cells' most strained bonds are probably weaker than those that such measurements see. Only two of three measured orders were right, as H₂ came out harder to free from silicon than from its nitride. Two barriers met their mark of 25% on average, which says little: H₂'s release from silicon was 36% too high, and SiO₂'s typical barrier for H₂O matched a value that a model only extrapolates from the growth of cracks.", "known_errors": "In 14 such reactions of small molecules, all four functionals put the top too low against CCSD(T), by 0.16 to 0.23 eV on average (12 to 18%). So their agreement doesn't bound the error, and a rate may be 10³ to 10⁴ times too high at 25 °C, though tunnelling would raise the true one. Their energies of reaction were 0.03 to 0.05 eV off (4 to 8%). At 26 bonds in films, none of them a sulphide or selenide, our second DFT code agreed in r²SCAN+rVV10 to about 0.01 eV (1 to 2%). So did a 2×2×2 mesh, but for In₂O₃ and silicon's Si–Si, where it was 0.05 to 0.08 eV higher (3 to 13%). The search can miss the molecule's lowest pose near a bond, which leaves a barrier too low. The rest is by the learned potential. In a cell twice as wide, tops moved by 0.05 eV on average (3%) and products by 0.08 eV (13%), mostly down. The choice of random bonds leaves a typical value unsure by about 0.2 eV (11% of a top, and 27% of an energy of reaction), and a lowest value depends on these cells' few most strained bonds. The search is less sure in a film with a metal. In three of six such cases, twice the effort found a top or products 0.3 to 0.4 eV lower (about half the lowest values' mean size). It moved medians by up to 0.4 eV (45% of their mean size) for H₂O, and by up to 1.9 eV (160%) for HBr in Al₂O₃, so a large molecule's typical values in a dense film mean little.", "definitions": "The molecule H–Y splits across one of the film's bonds M–X, to give M–Y and X–H. Here M is Mg, X is O, and Y is the molecule's O. At a metal, Y usually ends among several cations, of which M is only one and needn't be the nearest, so a film's different bonds can give much the same products. Energies over the free gas include the strain of making room in a cell of fixed volume, which a surface would spare, and which can outweigh the bonds' own energies in a dense film or for a large molecule. The molecule reacts alone, inside the film. A second molecule, a surface, a charge or a radical can lower the barrier greatly. Other reactions, as where H goes to an atom that isn't bonded to M, weren't searched, and may be easier or end lower. These products too may lie lower once they have moved further apart. The top is the path's highest saddle, and the barrier counts from the lowest minimum found before it, which is usually the intact molecule near the bond or bound to M. Its way through the film to that minimum isn't included, and may be the slower step. The potential also proposed other forms of the molecule and of the products near the path's two ends, and the ways between those and the path weren't followed. The energy of reaction is that of the products' lowest form found. Where the film relaxed lower once the gas was taken away, energies count from that. Rates are for one bond, by harmonic transition-state theory, with no tunnelling or back reaction. Only the molecule, M, X and X's own H vibrate, none more softly than 60 cm⁻¹. A prefactor goes with the barrier as given, and so holds the zero-point term. The rate at 1 bar is the rate once there times the chance that a molecule is there, in equilibrium with an ideal gas, and free energies have each gas at 1 bar. The film needn't last at these temperatures.", "search": "The cells have 213 such bonds. The potential searched 24 at random, and 24 more whose tops or products were their cell's lowest in a quicker look at the rest. At the random ones it found a saddle at 19, products that didn't last at 2, the molecule falling apart once it was put there at 2 and other bonds reacting too or instead at 1. Those counts aren't DFT's.", "summary_eV": {"the lowest top over the free gas": {"r²SCAN+rVV10": -0.33, "r²SCAN": -0.05, "rev-vdW-DF2": -0.31, "PBE0-D3(BJ)": -0.17, "note": "Of the 6 bonds studied, the molecule falls apart with no barrier once it's put there at 1. The lowest start with no barrier lies about 0.2 eV under the free gas, in r²SCAN+rVV10."}, "the barrier at the bond with the lowest top": {"r²SCAN+rVV10": 0.02, "r²SCAN": 0.02, "rev-vdW-DF2": -0.01, "PBE0-D3(BJ)": 0.04, "note": "Of the 6 bonds studied, the molecule falls apart with no barrier once it's put there at 1."}, "the lowest energy of reaction": {"r²SCAN+rVV10": -1.0, "r²SCAN": -0.73, "rev-vdW-DF2": -0.88, "PBE0-D3(BJ)": -0.87, "note": "With the gas taken from the path's start, the film relaxes to a form 0.34 eV over its first, so energies over the bare film may be too high by as much, and the barrier off by as much."}, "a typical top over the free gas": {"r²SCAN+rVV10": 1.03, "r²SCAN": 1.26, "rev-vdW-DF2": 1.38, "PBE0-D3(BJ)": 1.01, "note": "It's over 3 bonds. M and X stay bonded at 1 of them."}, "a typical barrier": {"note": "None is given at a metal, where it would mostly measure dragging a bound molecule from another cation to a crowded bond."}, "a typical energy of reaction": {"r²SCAN+rVV10": 0.53, "r²SCAN": 0.76, "rev-vdW-DF2": 0.92, "PBE0-D3(BJ)": 0.51, "note": "It's over 3 bonds. M and X stay bonded at 1 of them."}}, "methods_agree_on": {"the sign of the lowest energy of reaction": true, "the sign of a typical energy of reaction": true, "the order of the bonds' tops": true, "the order of their energies of reaction": false}, "bonds": [{"cell": 1, "atoms_M_and_X": [35, 73], "chosen_for": "being typical", "outcome": "The path has one saddle. The molecule rests on another atom than M, and the barrier includes its move from there, where it may split more easily. With the rest of the film held, the reacting atoms have no unstable vibration at the top, so their softest stands in for it, and any rate is rougher. With the final settings and zero-point energies next to no barrier is left, so it has no rate. M and X stay bonded in the products.", "over_the_free_gas_and_the_bare_film_eV": {"before the top": {"r²SCAN+rVV10": 0.73, "r²SCAN": 0.94, "rev-vdW-DF2": 1.23, "PBE0-D3(BJ)": 0.68}, "top": {"r²SCAN+rVV10": 0.75, "r²SCAN": 0.96, "rev-vdW-DF2": 1.24, "PBE0-D3(BJ)": 0.7}, "products": {"r²SCAN+rVV10": 0.63, "r²SCAN": 0.84, "rev-vdW-DF2": 1.15, "PBE0-D3(BJ)": 0.58}}, "barrier_eV": {"r²SCAN+rVV10": 0.02, "r²SCAN": 0.02, "rev-vdW-DF2": 0.01, "PBE0-D3(BJ)": 0.02}, "r²SCAN+rVV10": {"zero-point_energies_to_add_eV": {"before the top": 0.1, "top": 0.04, "products": 0.15}, "bare_film": {"M's_neighbours_Å": "O 1.94, O 1.98, O 2.03, O 2.05, O 2.56", "X's_neighbours_Å": "Al 1.80, Al 1.90, Al 1.99, Mg 2.05", "angles_at_X_from_M_degrees": [96, 111, 114], "distances_Å": {"M–X": 2.05}, "Bader_charges": {"M": 1.69, "X": -1.68}, "gap_at_Γ_eV": {"r²SCAN+rVV10": 4.18, "PBE0-D3(BJ)": 6.05}}, "before the top": {"distances_Å": {"M–X": 2.18, "M–Y": 2.75, "Y–H": 1.08, "X–H": 1.34}, "Bader_charges": {"M": 1.68, "X": -1.61, "Y": -1.43, "H": 0.64}, "Y's_neighbours_Å": "H 1.01, H 1.08, Al 2.01, Mg 2.03", "other_bonds_changed": {"made": {"Al–O": 2, "Al–O(Y)": 1, "Mg(M)–O": 1, "Mg–O": 2, "Mg–O(Y)": 1}, "parted": {"Al–O(X)": 1, "Mg–O": 3}}, "gap_at_Γ_eV": {"r²SCAN+rVV10": 4.29, "PBE0-D3(BJ)": 6.18}}, "top": {"distances_Å": {"M–X": 2.22, "M–Y": 2.68, "Y–H": 1.2, "X–H": 1.18}, "Bader_charges": {"M": 1.68, "X": -1.59, "Y": -1.44, "H": 0.63}, "other_bonds_changed": {"made": {"Al–O": 2, "Al–O(Y)": 1, "Mg(M)–O": 1, "Mg–O": 2, "Mg–O(Y)": 1}, "parted": {"Al–O(X)": 1, "Mg–O": 3}}, "gap_at_Γ_eV": {"r²SCAN+rVV10": 4.28, "PBE0-D3(BJ)": 6.17}}, "products": {"distances_Å": {"M–X": 2.18, "M–Y": 2.35, "Y–H": 2.07, "X–H": 0.98}, "Bader_charges": {"M": 1.69, "X": -1.53, "Y": -1.48, "H": 0.63}, "Y's_neighbours_Å": "H 0.99, Al 1.90, Mg 1.99, Mg 2.35", "other_bonds_changed": {"made": {"Al–O": 3, "Al–O(Y)": 1, "Mg(M)–O": 1, "Mg–O": 2, "Mg–O(Y)": 1}, "parted": {"Al–O(X)": 1, "Mg–O": 3}}, "gap_at_Γ_eV": {"r²SCAN+rVV10": 4.27, "PBE0-D3(BJ)": 6.14}}, "atoms_about_M_at_the_top_Å": "Mg(M) 0.00 0.00 0.00; O -0.58 -1.80 -0.21; O 0.21 0.94 -1.73; O -0.22 0.95 1.80; H(H) 1.89 0.92 0.43; O -1.89 0.97 -0.30; O(X) 1.91 -0.02 1.14; O(Y) 1.79 1.99 -0.12; Al -1.52 1.92 1.21; Al 1.87 1.43 -2.01; Al 1.37 1.11 2.63; Al 2.20 -1.68 1.67; O 1.97 -2.64 0.24; O 0.68 -2.05 2.61; H 2.73 2.18 0.17; O 3.25 0.39 -1.38; Mg 1.15 3.63 0.89; O 1.65 2.90 2.66; Al 4.43 0.24 0.12; O 4.21 -1.55 0.04; O 1.99 3.10 -2.67; O 2.97 0.77 3.39; O 4.13 1.85 1.00; O 3.55 -1.89 2.75; O 2.92 4.27 0.07", "rates": {"25 °C": {"free_energy_of_reaction_eV": 1.24}, "400 °C": {"free_energy_of_reaction_eV": 1.9}, "900 °C": {"free_energy_of_reaction_eV": 2.74}}}}, {"cell": 1, "atoms_M_and_X": [45, 101], "chosen_for": "being typical", "outcome": "The path has one saddle. The products' lowest form is 0.33 eV under the path's own end.", "over_the_free_gas_and_the_bare_film_eV": {"before the top": {"r²SCAN+rVV10": 0.84, "r²SCAN": 1.08, "rev-vdW-DF2": 1.16, "PBE0-D3(BJ)": 0.83}, "top": {"r²SCAN+rVV10": 1.13, "r²SCAN": 1.38, "rev-vdW-DF2": 1.41, "PBE0-D3(BJ)": 1.15}, "products": {"r²SCAN+rVV10": 0.28, "r²SCAN": 0.52, "rev-vdW-DF2": 0.6, "PBE0-D3(BJ)": 0.27}}, "barrier_eV": {"r²SCAN+rVV10": 0.29, "r²SCAN": 0.3, "rev-vdW-DF2": 0.24, "PBE0-D3(BJ)": 0.32}, "r²SCAN+rVV10": {"zero-point_energies_to_add_eV": {"before the top": 0.13, "top": 0.09, "products": 0.16}, "top's_imaginary_wavenumber_with_the_rest_of_the_film_held_per_cm": 250, "bare_film": {"M's_neighbours_Å": "O 1.98, O 2.00, O 2.05, O 2.13, O 2.20", "X's_neighbours_Å": "Al 1.73, Al 1.91, Mg 2.04, Mg 2.20", "angles_at_X_from_M_degrees": [90, 95, 106], "distances_Å": {"M–X": 2.2}, "Bader_charges": {"M": 1.68, "X": -1.67}, "gap_at_Γ_eV": {"r²SCAN+rVV10": 4.18, "PBE0-D3(BJ)": 6.05}}, "before the top": {"distances_Å": {"M–X": 3.25, "M–Y": 2.24, "Y–H": 1.03, "X–H": 2.75}, "Bader_charges": {"M": 1.68, "X": -1.65, "Y": -1.44, "H": 0.63}, "Y's_neighbours_Å": "H 1.02, H 1.03, Al 1.98, Mg 2.24", "other_bonds_changed": {"made": {"Al–O(Y)": 1, "Mg(M)–O": 1}}, "gap_at_Γ_eV": {"r²SCAN+rVV10": 4.29, "PBE0-D3(BJ)": 6.17}}, "top": {"distances_Å": {"M–X": 3.16, "M–Y": 2.6, "Y–H": 0.99, "X–H": 1.96}, "Bader_charges": {"M": 1.68, "X": -1.63, "Y": -1.41, "H": 0.6}, "other_bonds_changed": {"made": {"Al–O(Y)": 2, "Mg(M)–O": 1}}, "gap_at_Γ_eV": {"r²SCAN+rVV10": 4.2, "PBE0-D3(BJ)": 6.08}}, "products": {"distances_Å": {"M–X": 3.21, "M–Y": 2.13, "Y–H": 3.7, "X–H": 0.98}, "Bader_charges": {"M": 1.69, "X": -1.49, "Y": -1.53, "H": 0.61}, "Y's_neighbours_Å": "H 0.98, Al 1.93, Al 1.99, Mg 2.13", "other_bonds_changed": {"made": {"Al–O(Y)": 2, "Mg–O": 2, "Mg(M)–O": 1}}, "gap_at_Γ_eV": {"r²SCAN+rVV10": 4.18, "PBE0-D3(BJ)": 6.07}}, "atoms_about_M_at_the_top_Å": "Mg(M) 0.00 0.00 0.00; O -1.37 -1.44 -0.41; O -1.18 1.66 0.01; O 1.29 -1.11 -1.13; O -0.24 -0.86 1.85; O 1.60 1.28 0.19; H(H) -0.05 0.71 -1.98; O(Y) 0.33 1.62 -2.01; Al -0.95 -2.24 1.08; Mg 2.83 -0.28 -0.09; O(X) -1.69 -0.11 -2.67; Al -0.85 3.10 -0.99; Mg -2.85 1.06 -1.48; Al 2.11 2.30 -1.39; Al -2.39 -1.69 -1.90; H 0.14 1.76 -3.10; Al 2.34 -0.92 -2.58; O 2.88 0.86 -2.35; O 1.04 -0.51 -3.79; O 0.80 3.78 -1.06; O -1.03 -2.82 -2.74; Al -0.63 -0.06 -4.04; O -3.92 -0.62 -1.29; O -2.03 2.81 -2.44; O -0.19 1.71 -4.32; Mg 1.99 1.35 -4.11; O 2.11 3.28 -3.21; Al -1.17 3.20 -3.98; O -3.48 -2.21 -3.37; O -1.33 -0.88 -5.43", "rates": {"25 °C": {"log10_prefactor_per_s": 13.5, "log10_rate_once_there_per_s": 8.6, "log10_rate_at_1_bar_per_s": -15.8, "its_range_over_the_methods": [-20.4, -15.8], "free_energy_of_reaction_eV": 0.9}, "400 °C": {"log10_prefactor_per_s": 13.3, "log10_rate_once_there_per_s": 11.1, "log10_rate_at_1_bar_per_s": -4.9, "its_range_over_the_methods": [-6.9, -4.9], "free_energy_of_reaction_eV": 1.57}, "900 °C": {"log10_prefactor_per_s": 13.2, "log10_rate_once_there_per_s": 12.0, "log10_rate_at_1_bar_per_s": -1.0, "its_range_over_the_methods": [-2.2, -1.0], "free_energy_of_reaction_eV": 2.43}}}}, {"cell": 2, "atoms_M_and_X": [33, 67], "chosen_for": "low products", "outcome": "The path has one saddle.", "over_the_free_gas_and_the_bare_film_eV": {"before the top": {"r²SCAN+rVV10": -0.42, "r²SCAN": -0.16, "rev-vdW-DF2": -0.3, "PBE0-D3(BJ)": -0.31}, "top": {"r²SCAN+rVV10": 0.03, "r²SCAN": 0.3, "rev-vdW-DF2": 0.05, "PBE0-D3(BJ)": 0.17}, "products": {"r²SCAN+rVV10": -1.0, "r²SCAN": -0.73, "rev-vdW-DF2": -0.88, "PBE0-D3(BJ)": -0.87}}, "barrier_eV": {"r²SCAN+rVV10": 0.45, "r²SCAN": 0.46, "rev-vdW-DF2": 0.35, "PBE0-D3(BJ)": 0.48}, "r²SCAN+rVV10": {"zero-point_energies_to_add_eV": {"before the top": 0.11, "top": 0.11, "products": 0.13}, "top's_imaginary_wavenumber_with_the_rest_of_the_film_held_per_cm": 105, "bare_film": {"M's_neighbours_Å": "O 1.95, O 2.04, O 2.10, O 2.14, O 2.31", "X's_neighbours_Å": "Al 1.83, Al 1.95, Mg 2.14, Mg 2.24", "angles_at_X_from_M_degrees": [106, 116, 130], "distances_Å": {"M–X": 2.14}, "Bader_charges": {"M": 1.69, "X": -1.68}, "gap_at_Γ_eV": {"r²SCAN+rVV10": 4.19, "PBE0-D3(BJ)": 6.06}}, "before the top": {"distances_Å": {"M–X": 3.47, "M–Y": 2.07, "Y–H": 1.06, "X–H": 3.39}, "Bader_charges": {"M": 1.68, "X": -1.65, "Y": -1.43, "H": 0.63}, "Y's_neighbours_Å": "H 1.01, H 1.06, Mg 2.07, Mg 2.07", "other_bonds_changed": {"made": {"Al–O": 3, "Mg(M)–O": 1, "Mg–O": 3, "Mg–O(Y)": 1}, "parted": {"Mg(M)–O": 1, "Mg–O": 4}}, "gap_at_Γ_eV": {"r²SCAN+rVV10": 4.31, "PBE0-D3(BJ)": 6.17}}, "top": {"distances_Å": {"M–X": 3.53, "M–Y": 2.08, "Y–H": 1.0, "X–H": 1.89}, "Bader_charges": {"M": 1.68, "X": -1.64, "Y": -1.4, "H": 0.64}, "other_bonds_changed": {"made": {"Al–O": 3, "Mg(M)–O": 1, "Mg–O": 3, "Mg–O(Y)": 1}, "parted": {"Mg(M)–O": 1, "Mg–O": 4}}, "gap_at_Γ_eV": {"r²SCAN+rVV10": 4.28, "PBE0-D3(BJ)": 6.14}}, "products": {"distances_Å": {"M–X": 3.46, "M–Y": 2.06, "Y–H": 3.06, "X–H": 0.98}, "Bader_charges": {"M": 1.68, "X": -1.51, "Y": -1.47, "H": 0.62}, "Y's_neighbours_Å": "H 0.97, Al 1.99, Mg 2.06, Mg 2.24", "other_bonds_changed": {"made": {"Al–O": 3, "Al–O(Y)": 1, "Mg(M)–O": 1, "Mg–O": 2, "Mg–O(Y)": 1}, "parted": {"Mg(M)–O": 1, "Mg–O": 3}}, "gap_at_Γ_eV": {"r²SCAN+rVV10": 4.21, "PBE0-D3(BJ)": 6.08}}, "atoms_about_M_at_the_top_Å": "Mg(M) 0.00 0.00 0.00; O 1.29 -1.26 0.70; O 0.22 1.61 1.14; O 0.33 0.10 -2.01; O(Y) -1.55 -1.31 0.47; O -1.76 1.09 -0.60; H(H) -1.46 -1.05 1.44; Al -1.22 0.82 -2.25; Al 2.68 -0.21 0.93; H -2.57 -1.26 0.42; Al -1.34 2.40 0.93; Mg -1.01 -3.12 -0.99; O(X) -1.91 -0.03 2.96; Al -3.45 0.79 -0.05; O -0.39 -3.54 0.87; O -3.12 1.87 1.27; O -3.99 -0.72 0.72; O -0.17 -2.31 3.46; Al -1.19 -3.41 2.44; Al -1.07 -0.94 4.27; Al -2.79 1.62 3.28; Mg -3.75 -0.99 2.85; O -2.90 -2.91 2.61; O -2.11 1.90 4.92; O -4.44 0.78 3.64; O -2.47 -1.58 5.16", "rates": {"25 °C": {"log10_prefactor_per_s": 12.7, "log10_rate_once_there_per_s": 5.2, "log10_rate_at_1_bar_per_s": 2.6, "its_range_over_the_methods": [-2.1, 2.6], "free_energy_of_reaction_eV": -0.41}, "400 °C": {"log10_prefactor_per_s": 12.9, "log10_rate_once_there_per_s": 9.6, "log10_rate_at_1_bar_per_s": 3.3, "its_range_over_the_methods": [1.3, 3.3], "free_energy_of_reaction_eV": 0.23}, "900 °C": {"log10_prefactor_per_s": 13.0, "log10_rate_once_there_per_s": 11.1, "log10_rate_at_1_bar_per_s": 3.7, "its_range_over_the_methods": [2.5, 3.7], "free_energy_of_reaction_eV": 1.04}}}, "doubts": ["Some of these results are doubtful; see the notes after them."], "notes_on_the_results": {"doubts": ["With the gas taken from the path's start, the film relaxes to a form 0.34 eV over its first, so energies over the bare film may be too high by as much, and the barrier off by as much."]}}, {"cell": 2, "atoms_M_and_X": [44, 46], "chosen_for": "a low top", "outcome": "The path has one saddle. With the rest of the film held, the reacting atoms have no unstable vibration at the top, so their softest stands in for it, and any rate is rougher. With the final settings and zero-point energies next to no barrier is left, so it has no rate.", "over_the_free_gas_and_the_bare_film_eV": {"before the top": {"r²SCAN+rVV10": -0.35, "r²SCAN": -0.07, "rev-vdW-DF2": -0.31, "PBE0-D3(BJ)": -0.21}, "top": {"r²SCAN+rVV10": -0.33, "r²SCAN": -0.05, "rev-vdW-DF2": -0.31, "PBE0-D3(BJ)": -0.17}, "products": {"r²SCAN+rVV10": -0.52, "r²SCAN": -0.23, "rev-vdW-DF2": -0.5, "PBE0-D3(BJ)": -0.36}}, "barrier_eV": {"r²SCAN+rVV10": 0.02, "r²SCAN": 0.02, "rev-vdW-DF2": -0.01, "PBE0-D3(BJ)": 0.04}, "r²SCAN+rVV10": {"zero-point_energies_to_add_eV": {"before the top": 0.11, "top": 0.04, "products": 0.14}, "bare_film": {"M's_neighbours_Å": "O 1.98, O 2.02, O 2.10, O 2.22, O 2.27", "X's_neighbours_Å": "Al 1.76, Al 1.79, Mg 2.21, Mg 2.27", "angles_at_X_from_M_degrees": [86, 89, 127], "distances_Å": {"M–X": 2.27}, "Bader_charges": {"M": 1.7, "X": -1.67}, "gap_at_Γ_eV": {"r²SCAN+rVV10": 4.19, "PBE0-D3(BJ)": 6.06}}, "before the top": {"distances_Å": {"M–X": 3.13, "M–Y": 2.04, "Y–H": 1.06, "X–H": 1.49}, "Bader_charges": {"M": 1.69, "X": -1.6, "Y": -1.38, "H": 0.63}, "Y's_neighbours_Å": "H 0.98, H 1.06, Mg 2.04, Mg 2.52", "other_bonds_changed": {"made": {"Al–O": 3, "Mg(M)–O": 1}, "parted": {"Mg–O": 3, "Mg(M)–O": 1}}, "gap_at_Γ_eV": {"r²SCAN+rVV10": 4.33, "PBE0-D3(BJ)": 6.18}}, "top": {"distances_Å": {"M–X": 3.04, "M–Y": 2.05, "Y–H": 1.16, "X–H": 1.31}, "Bader_charges": {"M": 1.69, "X": -1.58, "Y": -1.39, "H": 0.62}, "other_bonds_changed": {"made": {"Al–O": 3, "Mg(M)–O": 1}, "parted": {"Mg–O": 3, "Mg(M)–O": 1}}, "gap_at_Γ_eV": {"r²SCAN+rVV10": 4.35, "PBE0-D3(BJ)": 6.21}}, "products": {"distances_Å": {"M–X": 2.98, "M–Y": 2.23, "Y–H": 1.7, "X–H": 1.01}, "Bader_charges": {"M": 1.7, "X": -1.53, "Y": -1.46, "H": 0.62}, "Y's_neighbours_Å": "H 0.98, Al 2.15, Mg 2.20, Mg 2.23", "other_bonds_changed": {"made": {"Al–O": 3, "Al–O(Y)": 1, "Mg–O(Y)": 1, "Mg–O": 1, "Mg(M)–O": 1}, "parted": {"Mg–O": 3, "Mg(M)–O": 1}}, "gap_at_Γ_eV": {"r²SCAN+rVV10": 4.38, "PBE0-D3(BJ)": 6.23}}, "atoms_about_M_at_the_top_Å": "Mg(M) 0.00 0.00 0.00; O -1.55 -1.16 -0.07; O 0.46 -0.17 1.95; O(Y) -1.10 1.58 0.69; O 1.07 -1.34 -1.17; O 0.20 1.03 -1.82; H(H) -1.80 1.47 -0.23; H -1.67 1.25 1.40; Al 0.56 -0.62 -2.77; Al 2.19 0.18 1.99; Al 2.75 -0.88 -0.78; O(X) -2.55 1.11 -1.24; Al -3.11 -0.47 -0.53; Al -1.36 1.45 -2.56; O -1.26 -0.52 -3.06; Mg 0.39 2.89 2.09; O -3.83 -0.03 1.04; O -1.47 3.27 -2.00; O -0.69 4.14 0.69; O -3.21 2.48 1.99; Al -2.43 3.82 1.15; Mg -3.58 2.99 -1.63; O -4.99 1.96 -0.48", "rates": {"25 °C": {"free_energy_of_reaction_eV": 0.08}, "400 °C": {"free_energy_of_reaction_eV": 0.74}, "900 °C": {"free_energy_of_reaction_eV": 1.59}}}}, {"cell": 3, "atoms_M_and_X": [34, 67], "chosen_for": "being typical", "outcome": "The path has one saddle. The barrier counts from another minimum of the molecule's, which lies 0.78 eV under the path's start. The molecule rests on another atom than M, and the barrier includes its move from there, where it may split more easily.", "over_the_free_gas_and_the_bare_film_eV": {"before the top": {"r²SCAN+rVV10": 0.36, "r²SCAN": 0.61, "rev-vdW-DF2": 0.61, "PBE0-D3(BJ)": 0.38}, "top": {"r²SCAN+rVV10": 1.2, "r²SCAN": 1.43, "rev-vdW-DF2": 1.5, "PBE0-D3(BJ)": 1.18}, "products": {"r²SCAN+rVV10": 0.69, "r²SCAN": 0.93, "rev-vdW-DF2": 1.01, "PBE0-D3(BJ)": 0.7}}, "barrier_eV": {"r²SCAN+rVV10": 0.84, "r²SCAN": 0.82, "rev-vdW-DF2": 0.89, "PBE0-D3(BJ)": 0.81}, "r²SCAN+rVV10": {"zero-point_energies_to_add_eV": {"before the top": 0.11, "top": 0.0, "products": 0.16}, "top's_imaginary_wavenumber_with_the_rest_of_the_film_held_per_cm": 120, "bare_film": {"M's_neighbours_Å": "O 1.97, O 2.01, O 2.05, O 2.08, O 2.19", "X's_neighbours_Å": "Al 1.71, Mg 1.97, Mg 1.99, Mg 2.08", "angles_at_X_from_M_degrees": [89, 109, 128], "distances_Å": {"M–X": 2.08}, "Bader_charges": {"M": 1.69, "X": -1.64}, "gap_at_Γ_eV": {"r²SCAN+rVV10": 3.99, "PBE0-D3(BJ)": 5.84}}, "before the top": {"distances_Å": {"M–X": 2.11, "M–Y": 3.46, "Y–H": 0.98, "X–H": 1.76}, "Bader_charges": {"M": 1.68, "X": -1.64, "Y": -1.44, "H": 0.66}, "Y's_neighbours_Å": "H 0.98, H 1.05, Al 1.89, Mg 2.53", "other_bonds_changed": {"made": {"Al–O(Y)": 1, "Mg–O": 1}, "parted": {"Mg–O": 1}}, "gap_at_Γ_eV": {"r²SCAN+rVV10": 4.02, "PBE0-D3(BJ)": 5.89}}, "top": {"distances_Å": {"M–X": 3.01, "M–Y": 2.05, "Y–H": 1.23, "X–H": 1.18}, "Bader_charges": {"M": 1.67, "X": -1.55, "Y": -1.45, "H": 0.61}, "other_bonds_changed": {"made": {"Mg–O(Y)": 1}}, "gap_at_Γ_eV": {"r²SCAN+rVV10": 4.23, "PBE0-D3(BJ)": 6.09}}, "products": {"distances_Å": {"M–X": 3.4, "M–Y": 2.01, "Y–H": 3.41, "X–H": 0.98}, "Bader_charges": {"M": 1.68, "X": -1.49, "Y": -1.45, "H": 0.63}, "Y's_neighbours_Å": "H 0.97, Al 1.88, Mg 2.01, Mg 2.20", "other_bonds_changed": {"made": {"Al–O(Y)": 1, "Mg–O": 1, "Mg–O(Y)": 1}}, "gap_at_Γ_eV": {"r²SCAN+rVV10": 4.17, "PBE0-D3(BJ)": 6.03}}, "atoms_about_M_at_the_top_Å": "Mg(M) 0.00 0.00 0.00; O -1.00 -0.88 -1.32; O 0.07 1.29 1.45; O 1.12 0.85 -1.49; O(Y) 0.90 -1.77 0.50; H 0.30 -1.57 1.33; H(H) 1.88 -1.07 0.71; O -0.68 -1.14 2.08; Al -0.93 0.46 2.64; O(X) 2.92 -0.58 0.42; Mg 2.79 1.19 -0.46; O 1.96 -2.02 -1.88; Al 3.09 -2.11 -0.40; O 3.00 1.79 1.53; O -0.16 -3.82 -1.10; Mg 0.91 -3.90 0.82; Mg 3.88 0.04 2.03; O 2.92 -3.25 0.93; O 4.22 0.66 -1.75; O 4.70 -2.29 -1.07; O 5.51 0.87 0.87", "rates": {"25 °C": {"log10_prefactor_per_s": 14.6, "log10_rate_once_there_per_s": 0.5, "log10_rate_at_1_bar_per_s": -15.4, "its_range_over_the_methods": [-20.5, -15.1], "free_energy_of_reaction_eV": 1.31}, "400 °C": {"log10_prefactor_per_s": 13.7, "log10_rate_once_there_per_s": 7.5, "log10_rate_at_1_bar_per_s": -4.6, "its_range_over_the_methods": [-6.9, -4.5], "free_energy_of_reaction_eV": 1.97}, "900 °C": {"log10_prefactor_per_s": 13.4, "log10_rate_once_there_per_s": 9.9, "log10_rate_at_1_bar_per_s": -0.8, "its_range_over_the_methods": [-2.1, -0.7], "free_energy_of_reaction_eV": 2.81}}}}, {"cell": 3, "atoms_M_and_X": [43, 80], "chosen_for": "a low top", "outcome": "Once put beside the bond, the molecule falls apart with no barrier. It was let go from a structure that the potential had relaxed with the molecule held together, which is no minimum, and which r²SCAN+rVV10 at 400 eV puts about 0.2 eV under the free gas. M and X stay bonded in the products.", "over_the_free_gas_and_the_bare_film_eV": {"products": {"r²SCAN+rVV10": -0.61, "r²SCAN": -0.39, "rev-vdW-DF2": -0.23, "PBE0-D3(BJ)": -0.62}}, "r²SCAN+rVV10": {"zero-point_energies_to_add_eV": {"products": 0.12}, "bare_film": {"M's_neighbours_Å": "O 1.97, O 1.97, O 1.99, O 2.10, O 2.39", "X's_neighbours_Å": "Al 1.74, Mg 1.97, Mg 2.03", "angles_at_X_from_M_degrees": [94, 137], "distances_Å": {"M–X": 1.97}, "Bader_charges": {"M": 1.68, "X": -1.64}, "gap_at_Γ_eV": {"r²SCAN+rVV10": 3.99, "PBE0-D3(BJ)": 5.84}}, "products": {"distances_Å": {"M–X": 2.07, "M–Y": 2.15, "Y–H": 1.5, "X–H": 1.01}, "Bader_charges": {"M": 1.7, "X": -1.52, "Y": -1.44, "H": 0.64}, "Y's_neighbours_Å": "H 0.97, Mg 1.89, Mg 2.15", "other_bonds_changed": {"made": {"Mg–O(Y)": 1}, "parted": {"Mg–O(X)": 1}}, "gap_at_Γ_eV": {"r²SCAN+rVV10": 4.0, "PBE0-D3(BJ)": 5.85}}, "atoms_about_M_in_the_products_Å": "Mg(M) 0.00 0.00 0.00; O 0.61 -0.15 1.90; O -1.96 -0.35 0.36; O(X) 0.46 -1.75 -1.00; H(H) 1.36 -1.37 -0.77; O 0.20 1.30 -1.69; O(Y) 2.13 -0.18 -0.25; O 0.03 2.10 0.87; H 2.61 -0.72 0.40; Al 1.24 1.47 2.01; Mg 2.30 0.65 -1.94; O -1.34 -1.11 -3.06; O 3.04 1.24 1.86; Al 0.65 -3.12 -2.04; O 3.58 1.90 -1.08; O 3.49 -1.65 1.74; Al 4.23 1.56 0.56; O -0.85 -4.01 -2.07; O 4.20 -2.23 -1.14; O 2.25 -3.90 -2.06", "rates": {"25 °C": {"free_energy_of_reaction_eV": -0.05}, "400 °C": {"free_energy_of_reaction_eV": 0.59}, "900 °C": {"free_energy_of_reaction_eV": 1.4}}}}], "run_times": ["r²SCAN+rVV10 relaxation of the film alone, in VASP, 3 runs (105 atoms): 123 to 134 s each on 16 vCPUs (AMD EPYC, Intel Xeon).", "a search for the reaction's paths with the learned potential PET-MAD and D3(BJ), 3 runs (108 atoms): 5,005 to 8,522 s each on 8 vCPUs (AMD EPYC, Intel Xeon).", "r²SCAN+rVV10 search for the saddle and its two sides, in VASP, with the learned potential PET-MAD choosing the steps, 6 runs (108 atoms): 494 to 9,151 s each on 16 vCPUs (AMD EPYC, Intel Xeon).", "r²SCAN+rVV10 relaxation of the products, in VASP, with the learned potential PET-MAD choosing the steps, 6 runs (108 atoms): 120 to 315 s each on 16 vCPUs (AMD EPYC, Intel Xeon).", "single points in r²SCAN+rVV10, then rev-vdW-DF2, then r²SCAN, then PBE0-D3(BJ), in VASP, 20 runs (3 to 108 atoms): 158 to 1,978 s each on 16 vCPUs (AMD EPYC, Intel Xeon).", "r²SCAN+rVV10 vibrations of the reacting atoms, by finite differences, in VASP, 22 runs (105 to 108 atoms): 356 to 1,973 s each on 16 vCPUs (AMD EPYC, Intel Xeon).", "r²SCAN+rVV10 single points with no spin, opposed spins and as a triplet, in VASP, 11 runs (108 atoms): 353 to 992 s each on 16 vCPUs (AMD EPYC, Intel Xeon).", "r²SCAN+rVV10 relaxation of the film once the gas is taken out, in VASP, with the learned potential PET-MAD choosing the steps, 6 runs (105 atoms): 268 to 839 s each on 16 vCPUs (AMD EPYC, Intel Xeon).", "r²SCAN+rVV10 relaxation and vibrations of the free gas, in VASP (3 atoms): 507 s on 16 vCPUs (Intel Xeon)."]}